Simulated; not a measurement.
{"formula": "RbLiZrS3", "space_group": "P2_1/m", "property": "effective masses", "method": {"name": "r²SCAN without spin–orbit coupling or phonons, as the bare bands' conductivity masses, averaged over each edge's carriers at 300 K", "program": "The DFT code and BoltzTraP2 26.3.1", "known_error": "In our tests against HSE06 with spin–orbit coupling, r²SCAN's mean masses were 8% off for the electrons of 12 semiconductors and 13% off for the holes of nine, which were mostly too light."}, "notes": ["A carrier's mass is the harmonic mean over directions.", "The distance to the next band is the least at one k-point, among the states within 0.1 eV of the edge.", "Values are capped at 50 mₑ. A heavier mass is only rough, and the interpolation's noise can make it far too light.", "Coordinates of k are in the reciprocal axes of the conventional cell.", "The remaining notes are on the crystal's structure and ground state.", "The gap in r²SCAN is typically 20 to 30% too narrow, by our tests."], "values": {"electron_mass_mₑ": 1.1, "electron_masses_by_direction_mₑ": {"along b": 0.42, "along a": 3.4, "normal to the ab plane": "over 50"}, "electron_density_of_states_mass_mₑ": 2.6, "effective_density_of_conduction_states_at_300_K_per_cm3": 1.1e+20, "conduction_bottom_at": "zone-boundary point k = (0, 0, 0.5)", "distance_to_the_next_conduction_band_eV": 0.24, "hole_mass_mₑ": 1.2, "hole_masses_by_direction_mₑ": {"along [101]": 0.57, "along b": 1.5, "at 3° from [10−1]": "over 50"}, "hole_density_of_states_mass_mₑ": 4.4, "effective_density_of_valence_states_at_300_K_per_cm3": 2.3e+20, "valence_top_at": "near k = (0.5, 0.1, −0.5)", "distance_to_the_next_valence_band_eV": 0.0}, "structure": {"cell": {"a": 8.78, "b": 3.849, "c": 9.28, "beta": 110.45}, "sites": [["Rb", "2e", 0.2185, 0.25, 0.2573], ["Li", "2e", 0.076, 0.25, 0.6009], ["Zr", "2e", 0.6778, 0.25, 0.1565], ["S", "2e", 0.1376, 0.25, 0.8705], ["S", "2e", 0.5289, 0.25, 0.8523], ["S", "2e", 0.7889, 0.25, 0.441]], "relaxed_in": "r²SCAN", "starting_structure": "a calculated one from the Alexandria database"}, "ground_state": {"method": "r²SCAN", "program": "dft", "energy_above_hull_meV_per_atom": 2, "magnetic_order": "none"}, "notes_on_the_results": {"notes": ["Electrons, whose edge lies at the zone-boundary point k = (0, 0, 0.5): 0.42 mₑ along b, 3.35 along a and 150 normal to the ab plane, with a harmonic mean of 1.12. Their density-of-states mass, with all bands and valleys, is 2.61 mₑ. At the edge's own wavevector, the next band lies 0.29 eV higher. Among the states within 0.1 eV of the edge, that vertical distance falls to about 0.24 eV.", "Holes, whose edge lies at a point near k = (0.5, 0.1, −0.5): 0.57 mₑ along [101], 1.54 along b and 82 at 3° from [10−1], with a harmonic mean of 1.25. Their density-of-states mass, with all bands and valleys, is 4.38 mₑ. At the edge's own wavevector, the next band lies 0.24 eV lower. Among the states within 0.1 eV of the edge, that vertical distance falls to zero."]}, "run_times": {"this_property": ["r²SCAN single point with band energies, 2 runs (12 atoms, 36 k-points): 7 s (bands at 1 k-point) and 14 s (bands at 52 k-points) on 4 vCPUs (Intel Xeon).", "r²SCAN single point with band energies, 5 runs (12 atoms, 36 k-points): from 11 s (bands at 257 k-points) to 19 s (bands at 320 k-points) on 16 vCPUs (Intel Xeon), summing to 71 s.", "BoltzTraP2, band interpolation and Boltzmann transport (12 atoms, 7 bands, 756 irreducible k-points): 24 s on 4 vCPUs (AMD EPYC).", "Together these used 22 vCPU-minutes."]}}